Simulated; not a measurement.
{"formula": "K4AgCu3F12", "space_group": "Im-3m", "property": "effective masses", "method": {"name": "r²SCAN without spin–orbit coupling or phonons, as the bare bands' conductivity masses, averaged over each edge's carriers at 300 K", "program": "The DFT code and BoltzTraP2 26.3.1", "known_error": "We have no test on magnets, whose masses depend strongly on the functional."}, "notes": ["The distance to the next band is the least at one k-point, among the states within 0.1 eV of the edge.", "The masses are averaged over magnetic domains.", "The moments are held in their order, which a real crystal may have lost at 300 K. Another order, even of nearly the same energy, can halve or double a heavy mass.", "The calculated cell is nearly 8 copies of a smaller one. That folds the bands, so the next band can be the same one, brought from another wavevector.", "The remaining notes are on the crystal's structure and ground state.", "r²SCAN can choose the wrong magnetic order, or give one to a crystal that really has none."], "caution": "Some of these results are doubtful; see the notes after them.", "structure": {"cell": {"a": 8.222}, "sites": [["K", "8c", 0.25, 0.25, 0.25], ["Ag", "2a", 0, 0, 0], ["Cu", "6b", 0, 0.5, 0.5], ["F", "12d", 0.25, 0, 0.5], ["F", "12e", 0.2733, 0, 0]], "relaxed_in": "r²SCAN", "starting_structure": "a calculated one from the Alexandria database"}, "values": {"electron_mass_mₑ": 1.0, "electron_density_of_states_mass_mₑ": 2.1, "effective_density_of_conduction_states_at_300_K_per_cm3": 7.5e+19, "distance_to_the_next_conduction_band_of_its_spin_eV": 0.16, "hole_mass_mₑ": 0.65, "hole_density_of_states_mass_mₑ": 2.4, "effective_density_of_valence_states_at_300_K_per_cm3": 9.3e+19, "distance_to_the_next_valence_band_of_its_spin_eV": 0.0}, "ground_state": {"method": "r²SCAN", "program": "dft", "energy_above_hull_meV_per_atom": 4, "magnetic_order": "antiferromagnetic"}, "notes_on_the_results": {"notes": ["The real crystal may be a metal, without these band edges.", "The remaining notes are on the crystal's structure and ground state.", "In its magnetic order, a distortion strains the crystal by up to 1.4% and shifts atoms by up to 0.10 Å, which is averaged out in the structure that is given.", "Without a U, the gap in r²SCAN of a compound with moments on an open d shell can be several times too narrow."]}, "run_times": {"this_property": ["r²SCAN single point with band energies, 9 runs (40 atoms, 256 k-points, spin-polarised): from 2.1 min to 7.4 min (both of those: bands at 160 k-points) on 16 vCPUs, summing to 42 min.", "BoltzTraP2, band interpolation and Boltzmann transport (40 atoms, 14 bands, 606 irreducible k-points): 13 s on 4 vCPUs (Intel Xeon).", "Together these used 11 vCPU-hours."]}}